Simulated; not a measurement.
{"material": "amorphous SiO₂/largely crystalline HfO₂ with an oxide layer of 75% Dy and 25% Zr", "family": "dipole layers between amorphous silica and largely crystalline hafnia", "design": {"dopant": "Dy", "codopant": "Zr", "share": 25}, "added_cations_1e14_per_cm2": {"Dy": 5.44, "Zr": 1.81}, "method": "Learned potentials made this structure. NEP89 quenched the two films, and PET-MAD relaxed them, and then, with every mass set to 25 u, melted the middle of the stack at 5000 K, held it at 3200 K for 4.5 ps, cooled it to 1400 K in 9 ps and then to 100 K, and relaxed it. r²SCAN in our DFT code at 500 eV (PAW, Γ point, dipole correction) then relaxed it for up to 12 steps, towards 0.12 eV/Å. Atoms tagged 0 stayed where the potentials put them, and those tagged 2 moved as one body. The undoped stacks' and crystalline oxides' values were calculated beforehand in our DFT code, with the same PAW files. A threshold shift is the vacuum step of a blank, which is the same stack with a layer of HfO₂, less this stack's. The learned potential is poor for open 4f shells, so it melted Y in place of Dy, and only the DFT relaxation tells the two apart. There Dy is trivalent, with its 4f electrons held in the core, so their levels are left out of the gap.", "check_against_measurements": "This method missed its check: for six elements, differences between mean shifts were 0.32 V off, where 0.25 was allowed and predicting no change gives 0.44. That supports a large change's direction, and not its size. The other quantities are unchecked. Measured with Dy alone, in other stacks: about −0.25 V from a 1 nm cap, of which an unknown share reached the interface (Van Elshocht et al., Journal of Vacuum Science and Technology B 27, 209, 2009). No measured shift was compared for Zr.", "limits": "There is no silicon channel, gate metal or fixed charge, and the layer was put at the interface by hand. The potentials have no explicit long-range electrostatics. PET-MAD's energies favour large dipoles more than r²SCAN's do, so it probably exaggerates differences between layers. The slab's free faces can set its gap. The melt's height is fixed by an assumed volume for each oxide, which the added thickness mostly repeats.", "note": "This is one small glass. Its step scatters from glass to glass by 0.6 to 1.2 V, depending on the layer, so only the mean of many is a prediction. A state's shares are as our DFT code divides it among the atoms, and another division would give other shares.", "caution": "Some of these results are doubtful; see the notes after them.", "zero_of_the_shifts": "The blank only adds HfO₂ to HfO₂, which should shift nothing, yet its vacuum step lies 0.26 ± 0.05 V from that of the stack with no layer, for an unknown cause. So the zero of these shifts is unsure by about that much, and those from the blank were mostly more negative than the measured ones.", "threshold_shift_of_all_cells_V": {"mean": -0.361, "standard_error": 0.074, "cells": 127, "mean_from_the_stack_with_no_layer": -0.1}, "r2SCAN": {"vacuum_step_hafnia_less_silica_eV": -1.169, "slab_gap_eV": 4.022, "highest_filled_state_shares": {"Si": 0.0, "O": 0.94, "Hf": 0.03, "Dy": 0.02, "Zr": 0.01}, "lowest_empty_state_shares": {"Si": 0.0, "O": 0.39, "Hf": 0.6, "Dy": 0.0, "Zr": 0.0}, "threshold_shift_V": -0.923, "largest_force_left_eV_per_angstrom": 3.089, "dopants": {"Dy": {"effective_coordination_number": 5.56, "oxygen_bond_angstrom": 2.256, "share_of_its_oxygens_on_Si": 0.48, "share_of_its_oxygens_on_Hf": 0.59}, "Zr": {"effective_coordination_number": 4.88, "oxygen_bond_angstrom": 2.056, "share_of_its_oxygens_on_Si": 0.45, "share_of_its_oxygens_on_Hf": 0.36}}, "Si_O_Si_bridges": 39, "oxygens_on_one_Si": 18, "O_O_bonds": 0}, "structure_from_the_learned_potentials": {"cell_angstrom": [10.5, 10.5, 29.0], "elements": "Si O Si Si Si O O O O Si O O Si O O O O O Si O O Si O O Si Si O Si O Si O O O O Si O O Si O Si O O O Si Si O Si Si Si O Si O O O Si O O O O O O O O Si O O O O O Si O O O Hf Hf Hf Hf Hf Hf O Hf O Hf O O O O O Hf Hf O O O O Hf O O O Hf O O O O O Hf O O O O Hf Hf Hf Hf O O O O O O O O Hf O Hf O O O Hf O O O O Hf O O O O Hf O Hf O O Hf O O O O Dy O Dy Dy Zr O O O O O Zr O Dy O Dy O O Dy", "tags": "111101100011101111100011001001100010010001111001001111000110010000110111121221211111212122211222211112121211212212112211112112211122112222221222111111111111111111111", "positions_angstrom": [[9.047, 8.475, 11.787], [0.06, 7.868, 12.014], [6.441, 6.919, 11.645], [2.707, 7.955, 9.175], [8.864, 7.868, 6.237], [3.372, 2.982, 14.628], [2.22, 7.888, 10.715], [5.533, 2.681, 6.574], [7.373, 4.471, 5.934], [2.384, 2.802, 8.79], [6.96, 8.675, 14.479], [9.945, 2.186, 11.811], [2.824, 3.811, 13.371], [10.433, 10.126, 8.465], [3.311, 9.432, 9.014], [8.71, 1.121, 9.688], [8.826, 8.562, 10.181], [3.323, 1.664, 9.517], [7.96, 7.471, 9.305], [9.747, 3.645, 5.285], [7.304, 3.575, 8.378], [9.928, 2.061, 5.665], [2.137, 7.59, 13.285], [7.971, 7.358, 12.285], [4.35, 5.27, 8.694], [6.373, 3.944, 7.084], [6.651, 3.326, 17.965], [0.784, 9.171, 7.453], [3.167, 4.187, 8.575], [1.638, 8.581, 12.066], [9.246, 3.625, 10.014], [6.188, 0.344, 5.555], [8.029, 0.079, 7.401], [1.421, 7.861, 8.138], [0.709, 3.141, 11.403], [2.064, 2.247, 7.326], [4.922, 0.519, 7.908], [5.155, 0.428, 12.249], [10.311, 8.581, 6.316], [8.949, 4.845, 6.067], [3.718, 6.763, 8.773], [0.552, 4.738, 11.661], [1.834, 4.891, 14.153], [8.559, 4.506, 8.909], [4.147, 0.282, 9.311], [1.906, 10.106, 6.77], [2.13, 1.106, 6.193], [8.664, 2.313, 10.787], [5.07, 1.144, 6.408], [5.334, 5.141, 7.425], [7.64, 10.031, 13.769], [5.259, 7.649, 12.371], [4.965, 10.491, 10.67], [8.399, 5.946, 9.6], [7.746, 10.481, 5.795], [3.649, 1.097, 5.609], [9.071, 6.394, 5.562], [5.204, 4.774, 9.967], [3.77, 4.532, 12.336], [9.815, 1.931, 7.294], [0.899, 1.515, 5.194], [4.27, 10.166, 13.411], [9.45, 4.824, 7.624], [9.256, 0.728, 8.233], [8.181, 7.773, 7.722], [7.981, 8.925, 5.355], [1.645, 10.107, 12.38], [7.226, 2.632, 11.36], [8.751, 1.072, 5.078], [7.307, 4.506, 16.999], [6.508, 7.421, 10.064], [1.203, 2.929, 9.873], [3.548, 5.936, 18.175], [6.971, 9.078, 23.493], [1.822, 1.975, 17.504], [8.721, 6.494, 22.394], [5.218, 1.242, 22.392], [3.413, 4.614, 19.715], [5.219, 6.492, 22.395], [4.437, 6.011, 14.984], [5.039, 1.93, 18.4], [8.717, 0.877, 20.264], [7.012, 9.946, 19.824], [1.729, 6.221, 20.187], [1.718, 10.373, 23.863], [5.287, 0.824, 20.217], [10.474, 5.086, 21.915], [7.044, 0.68, 18.237], [10.47, 9.081, 23.494], [1.719, 6.492, 22.399], [10.466, 10.335, 21.91], [1.86, 0.893, 15.953], [3.096, 1.043, 18.88], [3.468, 10.33, 21.908], [10.47, 3.829, 23.496], [6.971, 2.355, 22.104], [1.717, 2.679, 23.919], [5.121, 3.546, 20.025], [8.734, 7.324, 18.493], [1.658, 9.473, 20.265], [1.611, 3.599, 19.753], [8.721, 7.93, 23.921], [8.711, 8.829, 20.019], [5.219, 10.371, 23.864], [6.799, 4.686, 19.894], [10.471, 7.611, 22.104], [4.729, 1.987, 12.343], [7.078, 8.494, 18.128], [8.718, 10.372, 23.868], [0.691, 6.059, 13.053], [8.721, 1.243, 22.393], [3.47, 9.078, 23.492], [1.671, 7.234, 18.35], [1.719, 7.932, 23.922], [5.026, 8.242, 16.462], [5.293, 6.116, 20.198], [6.972, 10.328, 21.908], [3.469, 7.605, 22.106], [3.236, 8.477, 18.407], [0.024, 8.459, 18.324], [1.526, 6.5, 16.471], [3.544, 9.905, 19.851], [10.469, 2.363, 22.101], [10.347, 10.01, 19.752], [9.721, 5.756, 14.299], [6.971, 7.605, 22.105], [8.717, 5.121, 23.866], [10.452, 4.686, 19.933], [0.188, 1.072, 18.432], [8.639, 6.177, 20.246], [5.22, 2.679, 23.918], [3.466, 5.078, 21.912], [10.357, 5.328, 16.274], [5.286, 8.798, 19.852], [6.967, 5.079, 21.91], [3.469, 2.356, 22.105], [5.218, 5.12, 23.868], [3.468, 3.827, 23.495], [8.721, 2.68, 23.921], [1.717, 1.244, 22.39], [4.874, 0.921, 16.783], [5.22, 7.93, 23.919], [6.97, 3.827, 23.494], [1.719, 5.122, 23.875], [8.976, 9.674, 12.851], [7.001, 5.766, 18.109], [6.694, 0.111, 12.591], [3.209, 4.818, 16.117], [6.762, 4.802, 15.569], [7.552, 6.505, 14.54], [6.41, 9.988, 16.396], [5.11, 7.462, 18.261], [7.842, 0.474, 15.039], [8.812, 6.761, 16.482], [3.58, 3.326, 17.874], [10.381, 5.847, 18.328], [8.856, 3.979, 16.953], [5.538, 3.782, 11.632], [1.045, 3.711, 16.743], [8.709, 2.079, 18.299], [1.838, 2.714, 12.556], [4.267, 7.908, 14.239], [8.729, 3.645, 19.806], [6.58, 5.407, 12.284], [2.573, 0.952, 13.943]]}, "structure_after_r2SCAN": {"cell_angstrom": [10.5, 10.5, 29.0], "elements": "Si O Si Si Si O O O O Si O O Si O O O O O Si O O Si O O Si Si O Si O Si O O O O Si O O Si O Si O O O Si Si O Si Si Si O Si O O O Si O O O O O O O O Si O O O O O Si O O O Hf Hf Hf Hf Hf Hf O Hf O Hf O O O O O Hf Hf O O O O Hf O O O Hf O O O O O Hf O O O O Hf Hf Hf Hf O O O O O O O O Hf O Hf O O O Hf O O O O Hf O O O O Hf O Hf O O Hf O O O O Dy O Dy Dy Zr O O O O O Zr O Dy O Dy O O Dy", "tags": "111101100011101111100011001001100010010001111001001111000110010000110111121221211111212122211222211112121211212212112211112112211122112222221222111111111111111111111", "positions_angstrom": [[8.964, 8.636, 11.741], [-0.039, 7.967, 11.879], [6.465, 6.827, 11.507], [2.704, 7.954, 9.164], [8.864, 7.868, 6.237], [3.2, 3.089, 14.513], [2.187, 7.851, 10.692], [5.533, 2.681, 6.574], [7.373, 4.471, 5.934], [2.384, 2.802, 8.79], [6.981, 8.696, 14.439], [9.939, 2.188, 11.785], [2.749, 3.829, 13.187], [10.433, 10.126, 8.465], [3.276, 9.442, 8.996], [8.712, 1.117, 9.683], [8.685, 8.72, 10.14], [3.343, 1.686, 9.532], [7.951, 7.514, 9.286], [9.747, 3.645, 5.285], [7.304, 3.575, 8.378], [9.928, 2.061, 5.665], [1.916, 7.523, 13.18], [7.92, 7.456, 12.145], [4.35, 5.27, 8.694], [6.373, 3.944, 7.084], [5.704, 3.057, 17.253], [0.784, 9.171, 7.453], [3.167, 4.187, 8.575], [1.556, 8.602, 11.988], [9.177, 3.643, 10.042], [6.188, 0.344, 5.555], [8.029, 0.079, 7.401], [1.421, 7.861, 8.138], [0.677, 3.138, 11.302], [2.064, 2.247, 7.326], [4.922, 0.519, 7.908], [5.166, 0.333, 12.254], [10.311, 8.581, 6.316], [8.949, 4.845, 6.067], [3.718, 6.763, 8.773], [0.511, 4.756, 11.465], [1.73, 4.962, 13.824], [8.546, 4.534, 8.912], [4.128, 0.279, 9.302], [1.906, 10.106, 6.77], [2.13, 1.106, 6.193], [8.647, 2.295, 10.783], [5.07, 1.144, 6.408], [5.334, 5.141, 7.425], [7.599, 10.083, 13.793], [5.308, 7.356, 12.417], [4.898, 10.432, 10.68], [8.442, 5.999, 9.601], [7.746, 10.481, 5.795], [3.649, 1.097, 5.609], [9.071, 6.394, 5.562], [5.179, 4.724, 9.969], [3.926, 4.57, 12.399], [9.815, 1.931, 7.294], [0.899, 1.515, 5.194], [4.417, 9.984, 13.486], [9.45, 4.824, 7.624], [9.256, 0.728, 8.233], [8.181, 7.773, 7.722], [7.981, 8.925, 5.355], [1.838, 10.052, 12.36], [7.199, 2.516, 11.369], [8.751, 1.072, 5.078], [6.425, 4.266, 16.408], [6.445, 7.379, 9.962], [1.125, 2.879, 9.768], [2.548, 5.622, 18.0], [5.995, 8.446, 23.09], [0.857, 1.715, 17.24], [7.745, 5.862, 21.992], [4.243, 0.61, 21.989], [2.586, 4.167, 19.382], [4.243, 5.859, 21.993], [3.892, 6.237, 15.846], [4.177, 1.626, 17.813], [7.725, 0.443, 19.79], [5.972, 9.504, 19.358], [0.728, 5.711, 19.866], [0.742, 9.741, 23.46], [4.305, 0.388, 19.817], [9.498, 4.453, 21.512], [5.98, 0.372, 17.824], [9.494, 8.448, 23.091], [0.743, 5.86, 21.996], [9.491, 9.702, 21.507], [1.241, 0.88, 15.584], [2.418, 0.597, 18.088], [2.492, 9.698, 21.505], [9.494, 3.196, 23.093], [5.995, 1.723, 21.701], [0.742, 2.047, 23.517], [4.32, 3.031, 19.464], [7.799, 6.976, 18.139], [0.719, 10.122, 19.968], [0.668, 3.098, 19.233], [7.745, 7.297, 23.518], [7.679, 8.43, 19.568], [4.243, 9.738, 23.462], [5.926, 4.302, 19.421], [9.495, 6.979, 21.701], [4.739, 1.886, 12.425], [6.085, 8.111, 17.58], [7.742, 9.739, 23.466], [0.404, 6.034, 12.874], [7.745, 0.611, 21.991], [2.494, 8.446, 23.09], [0.751, 6.74, 18.032], [0.744, 7.3, 23.52], [3.872, 8.727, 15.998], [4.339, 5.533, 19.868], [5.996, 9.696, 21.506], [2.493, 6.972, 21.704], [2.104, 8.226, 18.021], [-0.798, 8.076, 18.185], [0.707, 6.16, 16.133], [2.642, 9.64, 19.425], [9.494, 1.73, 21.698], [9.339, 9.754, 19.335], [9.344, 5.571, 13.949], [5.995, 6.973, 21.702], [7.741, 4.488, 23.463], [9.528, 4.157, 19.507], [-0.838, 0.728, 17.884], [7.64, 5.7, 19.845], [4.244, 2.046, 23.515], [2.49, 4.446, 21.51], [9.547, 4.979, 15.943], [4.282, 8.405, 19.356], [5.992, 4.447, 21.507], [2.493, 1.723, 21.702], [4.242, 4.488, 23.465], [2.493, 3.195, 23.093], [7.746, 2.047, 23.519], [0.741, 0.612, 21.988], [4.177, 0.969, 15.936], [4.244, 7.298, 23.516], [5.994, 3.194, 23.091], [0.744, 4.49, 23.472], [8.992, 9.732, 12.934], [6.186, 5.409, 17.629], [6.732, -0.006, 12.447], [2.4, 4.546, 15.962], [6.044, 4.813, 14.969], [7.261, 6.504, 14.218], [5.736, 9.95, 15.852], [4.009, 7.296, 17.402], [7.457, 0.687, 14.997], [8.148, 6.54, 16.129], [2.662, 3.032, 17.528], [9.463, 5.431, 17.973], [7.958, 3.659, 16.349], [5.583, 3.687, 11.619], [0.299, 3.473, 16.266], [7.736, 1.694, 17.578], [1.882, 2.725, 12.336], [3.867, 7.681, 13.948], [7.808, 3.198, 19.162], [6.757, 5.315, 12.029], [2.747, 0.942, 14.125]]}, "notes_on_the_results": {"known_limit": "Where our DFT code holds a lanthanide's 4f shell in the core, it uses pslibrary's PAW files with an added f projector. That projector was set by agreement with VASP, so a repeat in VASP isn't wholly independent. "}, "run_times": ["melt and quench of 2 cells with the learned potential PET-MAD, 64 runs (165 atoms): 3,005 to 5,240 s each on 4 vCPUs (AMD EPYC).", "r²SCAN relaxation in our DFT code, 128 runs (165 atoms): 149 to 958 s each on 16 vCPUs (AMD EPYC, Intel Xeon).", "HSE06 single point in our DFT code, 4 runs (165 atoms): 611 to 1,019 s each on 16 vCPUs (AMD EPYC, Intel Xeon)."]}